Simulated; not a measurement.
{"formula": "CaInSb", "space_group": "I4/mmm", "property": "band gap", "method": {"name": "HSE06, without phonons or spin–orbit coupling", "program": "dft", "known_error": "In our tests HSE06 closed several narrow gaps, of up to 0.3 eV, and an optical one of 0.75 eV. A zero can also be false where the real crystal has a lower symmetry."}, "caution": "The crystal's structure or ground state is in some doubt; see the notes after the results.", "values": {"band_gap_eV": 0.0, "band_gap_with_spin_orbit_eV": null}, "structure": {"cell": {"a": 4.537, "c": 16.533}, "sites": [["Ca", "4e", 0, 0, 0.1618], ["In", "4c", 0, 0.5, 0], ["Sb", "4e", 0, 0, 0.3539]], "relaxed_in": "r²SCAN+rVV10", "starting_structure": "a calculated one from the Alexandria database"}, "ground_state": {"method": "r²SCAN+rVV10", "program": "dft", "energy_above_hull_meV_per_atom": 112, "band_gap_eV": 0.0, "band_gap_with_spin_orbit_eV": 0.0, "magnetic_order": "none"}, "notes_on_the_results": {"notes": ["HSE06 with spin–orbit coupling wasn't run, since so plain a metal would have no gap with it either.", "The remaining notes are on the crystal's structure and ground state.", "The crystal lies 112 meV per atom above another structure of this formula, one from Alexandria in space group Cmcm."]}, "run_times": {"this_property": ["HSE06 single point with band energies (6 atoms, 147 k-points, bands at 7 k-points): 23 s on 16 vCPUs (Intel Xeon)."]}}